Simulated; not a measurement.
{"formula": "YbAu3Al7", "space_group": "R-3c", "property": "magnetic moments under pressure", "method": {"name": "r²SCAN, from cells of slightly less and more volume with the shape and atoms relaxed, at 0 K", "program": "dft", "known_error": "In our tests of r²SCAN on three strongly magnetic metals, the net moment's fall with pressure was within 12% of the measured one in two of them, but three times too small in YFe₂, and in 29 crystals whose d ln m/d ln V was 1 or more, another meta-GGA found no magnetic order in half, and typically differed by a factor of two in the rest."}, "notes": ["The values leave out spin–orbit coupling.", "The remaining notes are on the crystal's structure and ground state.", "r²SCAN binds trivalent Yb too weakly, by about 0.6 eV for each Yb atom beyond its usual error, and divalent YbCl₂ by 0.4, in our tests against measurement. It also puts Yb's filled 4f levels too high, which narrows the gap of a compound of divalent Yb or closes it."], "caution": "The crystal's structure or ground state is in some doubt; see the notes after the results.", "values": {"log_moment_slope_with_log_volume": null, "hydrostatic_bulk_modulus_GPa": 106}, "structure": {"cell": {"a": 8.033, "c": 21.094}, "sites": [["Yb", "6b", 0, 0, 0], ["Au", "18e", 0.3251, 0, 0.25], ["Al", "6a", 0, 0, 0.25], ["Al", "36f", 0.0103, 0.2056, 0.1373]], "relaxed_in": "r²SCAN", "starting_structure": "a measured one from the Crystallography Open Database"}, "ground_state": {"method": "r²SCAN", "program": "dft", "energy_above_hull_meV_per_atom": 10, "magnetic_order": "antiferromagnetic", "kind_of_order_is_decided_in_this_method": false}, "notes_on_the_results": {"notes": ["With 2% less and more volume (steps of 0.02 in ln V), and the shape and atoms relaxed, in the same magnetic order, the pressure changes by +2.22 and −2.01 GPa, which is a bulk modulus of 106 GPa. Each 1% of volume changes a by 0.37% and c by 0.26%.", "The moments are too weak for a slope, at 0.029 μB per atom. From the squeezed cell to the stretched one, the integral of the spin density's size is 0.029, 0.029 and 0.027 μB per atom.", "The remaining notes are on the crystal's structure and ground state.", "The magnetic order is undecided, since the lowest states are too close to rank with confidence. DFT often gives a metal weak moments that the real one lacks, so this one's may not be real.", "Spin–orbit coupling takes the ground state's density of states at the Fermi level from 0.57 to 0.81 per eV per atom. So large a change may come from a sharp peak, and is then unreliable."]}, "run_times": {"this_property": ["r²SCAN relaxation in a fixed cell, 6 runs (44 atoms, 108 k-points, spin-polarised): from 6.3 min (2 steps) to 14 min (4 steps) on 16 vCPUs (AMD EPYC), summing to 61 min.", "r²SCAN relaxation in a fixed cell (44 atoms, 108 k-points, spin-polarised, 3 steps): 25 min on 32 vCPUs (AMD EPYC).", "r²SCAN relaxation in a fixed cell, with its SCF unconverged (44 atoms, 108 k-points, spin-polarised, 1 step): 15 min on 16 vCPUs (AMD EPYC).", "Together these used 34 vCPU-hours."]}}